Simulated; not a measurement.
{"formula": "Cs3Pr2PmS6", "space_group": "C2/m", "property": "point defect", "of": {"defect": "Zr on Pm's site"}, "method": {"name": "DD-RSH-CAM supercell at one k-point, with the atoms held where r²SCAN+rVV10 left them after a search in PBEsol, and corrected for its size", "program": "VASP 6.6.1, with our DFT code for the band gap and the permittivities, and pydefect 0.10.1 for the correction", "known_error": "Seventeen donors' levels were 0.19 eV from measured ones on average, but the six deeper than 0.1 eV were 0.4 off and the worst 1.7."}, "notes": ["Charges from +1 to −3 were calculated, in a supercell of 48 atoms whose images lie 11.9 Å apart. There, at one mean-value k-point, away from Γ, VASP relaxed 18 defect structures with PBEsol, and then, with r²SCAN+rVV10, the best at each charge that the defect held. A relaxation stops, often at its first step in the second functional, once it is predicted to gain under 4 meV more in the first or 8 meV in the second, and that gain is counted. One that runs out of steps may have up to 50 meV left. The size correction (after Kumagai and Oba) uses a static permittivity of 8.7 to 14.4 by axis.", "Only the nearest neighbours are listed, so longer bonds may be left out.", "The remaining notes are on the crystal's structure and ground state.", "Pr and Pm are calculated as trivalent, with their 4f electrons held in the core, so those moments and levels are left out. Their PAW files are pslibrary's, regenerated with an added f projector that was set by agreement with VASP.", "The gap in r²SCAN+rVV10 is usually too narrow, but the 4f levels that are left out, above all Pr's and Tb's, can really lie inside a wide gap, and make the real one narrower still."], "caution": "Some of these results are doubtful; see the notes after them.", "structure": {"cell": {"a": 7.309, "b": 12.66, "c": 8.42, "beta": 106.81}, "sites": [["Cs", "2a", 0, 0, 0], ["Cs", "4g", 0, 0.3327, 0], ["Pr", "4h", 0, 0.1667, 0.5], ["Pm", "2d", 0, 0.5, 0.5], ["S", "4i", 0.2336, 0, 0.6893], ["S", "8j", 0.2278, 0.3352, 0.6891]], "relaxed_in": "r²SCAN+rVV10", "starting_structure": "a calculated one from the Alexandria database"}, "values": {"host_band_gap_eV": 3.71, "stable_charges": [1, 0], "further_charges_may_be_stable": true, "transition_levels": [{"charges": "+1/0", "above_valence_band_eV": 3.31, "below_conduction_band_eV": 0.4}]}, "ground_state": {"method": "r²SCAN+rVV10", "program": "our DFT code", "energy_above_hull_meV_per_atom": 3, "magnetic_order_without_4f_moments": "none"}, "notes_on_the_results": {"notes": ["VASP then ran DD-RSH-CAM on six of the defect's structures and on the perfect cell, with the atoms held. Those are the states that were stable in r²SCAN or might become so, with any other spin that lay lowest in PBEsol but that neither of the two could hold, and the hybrid hasn't tested any other charge. The valence-band top is the perfect cell's highest level, moved by r²SCAN's step from its k-point to the true top, and the gap of 3.7 eV is DD-RSH-CAM's by our DFT code. The 4f electrons of Pr and Pm are held in the core, so any band edge, level or trapping that they would bring is left out. DD-RSH-CAM's share of exact exchange falls from 100% at short range to 21% at long range, which is the inverse of the crystal's electronic permittivity, and is half way between at 0.4 Å.", "As the Fermi level rises through the gap, the defect's charge goes from +1 to 0. (+1/0) lies 3.31 eV above the valence-band top and 0.40 eV below the conduction-band bottom. No negative state was found to be stable in the gap (but no starting structure put a second electron into the first one's distortion).", "Counting from the valence-band top, the study from r²SCAN+rVV10's energies, in HSE06's gap of 3.0 eV, has (+1/0) at 2.64 eV. That puts (+1/0) 0.36 eV below HSE06's conduction-band bottom. That study's energy at a charge of 0 isn't plain r²SCAN's, whose self-interaction tends to spread a carrier. The trapped electron's energy is taken from its orbital, as calculated in the same structure without that carrier.", "At a charge of +1, it has 6 S at 2.63 Å, where Pm had 6 S at 2.85 Å. At a charge of 0, with one unpaired electron and 74% of the atoms' spin on one Zr, it has 6 S at 2.65 to 2.70 Å, where Pm had 6 S at 2.85 Å.", "In DD-RSH-CAM some of the charge is in a band at a charge of −1 and −2, so those are left out.", "With self-interaction taken out, the study in r²SCAN traps an electron 0.36 eV from the conduction-band bottom, at a charge of 0. Methods can differ by half an eV or more on such a carrier, even on one structure.", "Where Zr has a partly filled d or f shell, its levels are less sure, since its structures and spins come from semilocal functionals, and a hybrid too can misplace such a shell. At a charge of −1 the extra electrons spread widely from each of the search's usual starting structures that settled in PBEsol, whose conduction band lies too low. So three distorted starting structures were relaxed again at a k-point where that band lies 0.32 eV higher. None gave a settled structure with those electrons localised in the gap. A DX centre isn't ruled out."]}, "run_times": {"this_property": ["Our DFT code, r²SCAN DFPT permittivity and Born charges with their ground state (12 atoms, 45 k-points, 288-point k-mesh for the field's response in a reduced basis, 336-point k-mesh for the sum of the electric susceptibility): 6.0 min on 16 vCPUs (Intel Xeon).", "Our DFT code, RPA@r²SCAN dielectric matrix at one q-point with its ground state (12 atoms, 3 k-points, 1,556 empty bands, 150 eV screening cutoff): 25 s on 16 vCPUs (AMD EPYC).", "Our DFT code, DD-RSH-CAM single point (12 atoms, 30 k-points): 2.3 min on 16 vCPUs (Intel Xeon).", "Our DFT code, DD-RSH-CAM's screened stand-in single point with band energies (12 atoms, 30 k-points, bands at 5 k-points): 2.2 min on 16 vCPUs (AMD EPYC).", "Our DFT code, r²SCAN single point, 2 runs (12 atoms): 15 s (30 k-points) and 28 s (100 k-points) on 4 vCPUs (Intel Xeon).", "Our DFT code, r²SCAN single point with band energies, 2 runs (12 atoms, 30 k-points): 12 s (bands at 77 k-points) and 14 s (bands at 51 k-points) on 16 vCPUs (Intel Xeon).", "Our DFT code, r²SCAN single point with band energies, 2 runs (12 atoms): 18 s (48 k-points, bands at 4 k-points) and 29 s (30 k-points, bands at 36 k-points) on 4 vCPUs (Intel Xeon).", "Our DFT code, HSE06 single point with band energies (12 atoms, 30 k-points, bands at 5 k-points): 2.4 min on 16 vCPUs (AMD EPYC).", "Our DFT code, r²SCAN DFPT Γ-point phonons, permittivity and Born charges with their ground state (12 atoms, 45 k-points, 288-point k-mesh for the field's response in a reduced basis, 336-point k-mesh for the sum of the electric susceptibility): 4.1 min on 16 vCPUs (AMD EPYC).", "pydefect, finite-size charge corrections, 30 runs: 1 to 3 s each on 4 vCPUs (AMD EPYC), summing to 52 s.", "Its runs, timed or not, include those on the perfect crystal, and the semilocal search for the defect's structures."]}}